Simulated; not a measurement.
{"material": "amorphous SiO₂/largely crystalline HfO₂ with an oxide layer of 75% V and 25% Ta", "family": "dipole layers between amorphous silica and largely crystalline hafnia", "design": {"dopant": "Ta", "codopant": "V", "share": 75}, "added_cations_1e14_per_cm2": {"Ta": 1.81, "V": 5.44}, "method": "Learned potentials made this structure. NEP89 quenched the two films, and PET-MAD relaxed them, and then, with every mass set to 25 u, melted the middle of the stack at 5000 K, held it at 3200 K for 4.5 ps, cooled it to 1400 K in 9 ps and then to 100 K, and relaxed it. r²SCAN at 500 eV (PAW, Γ point, dipole correction) then relaxed it for up to 12 steps, towards 0.12 eV/Å. Atoms tagged 0 stayed where the potentials put them, and those tagged 2 moved as one body. The undoped stacks' and crystalline oxides' values were calculated beforehand in the DFT code, with the same PAW files. A threshold shift is the vacuum step of a blank, which is the same stack with a layer of HfO₂, less this stack's.", "check_against_measurements": "This method missed its check: for six elements, differences between mean shifts were 0.32 V off, where 0.25 was allowed and predicting no change gives 0.44. That supports a large change's direction, and not its size. The other quantities are unchecked. No measured shift was compared for V.", "limits": "There is no silicon channel, gate metal or fixed charge, and the layer was put at the interface by hand. The potentials have no explicit long-range electrostatics. PET-MAD's energies favour large dipoles more than r²SCAN's do, so it probably exaggerates differences between layers. The slab's free faces can set its gap. The melt's height is fixed by an assumed volume for each oxide, which the added thickness mostly repeats.", "note": "This is one small glass. Its step scatters from glass to glass by 0.6 to 1.2 V, depending on the layer, so only the mean of many is a prediction. A state's shares are as the DFT code divides it among the atoms, and another division would give other shares.", "zero_of_the_shifts": "The blank only adds HfO₂ to HfO₂, which should shift nothing, yet its vacuum step lies 0.26 ± 0.05 V from that of the stack with no layer, for an unknown cause. So the zero of these shifts is unsure by about that much, and those from the blank were mostly more negative than the measured ones.", "threshold_shift_of_all_cells_V": {"mean": -0.383, "standard_error": 0.068, "cells": 124, "mean_from_the_stack_with_no_layer": -0.123}, "r2SCAN": {"vacuum_step_hafnia_less_silica_eV": -1.154, "slab_gap_eV": 1.91, "highest_filled_state_shares": {"Si": 0.0, "O": 0.95, "Hf": 0.05, "V": 0.0, "Ta": 0.0}, "lowest_empty_state_shares": {"Si": 0.0, "O": 0.24, "Hf": 0.03, "V": 0.73, "Ta": 0.0}, "threshold_shift_V": -0.679, "largest_force_left_eV_per_angstrom": 0.099, "dopants": {"Ta": {"effective_coordination_number": 5.06, "oxygen_bond_angstrom": 1.93, "share_of_its_oxygens_on_Si": 0.45, "share_of_its_oxygens_on_Hf": 0.09}, "V": {"effective_coordination_number": 3.97, "oxygen_bond_angstrom": 1.725, "share_of_its_oxygens_on_Si": 0.12, "share_of_its_oxygens_on_Hf": 0.62}}, "Si_O_Si_bridges": 41, "oxygens_on_one_Si": 14, "O_O_bonds": 0}, "structure_from_the_learned_potentials": {"cell_angstrom": [10.5, 10.5, 30.0], "elements": "Si O O O O Si O Si O O O O O O O O Si O O O O Si Si O Si Si Si Si O O O O O O O O O Si O O O Si Si O O O Si O Si Si Si Si O O Si O O O O O O O Si Si O O Si Si O Si O O Hf O O O Hf O O Hf O Hf Hf Hf O O O Hf Hf Hf O O O O O O O O O O O Hf O Hf Hf O O O Hf Hf O Hf O Hf O O O O O Hf Hf O O O O O Hf O O O O Hf Hf O Hf O O O O O O O Hf Hf V V V V O O O O O Ta O O O O O O O O O O O V Ta V O O O O", "tags": "1111100110011010000000000111011101111111110010011001101101101011000000012121111111212112121212121221222211211111112122222122211122122111222212221111111111111111111111111111", "positions_angstrom": [[1.672, 9.407, 11.288], [6.052, 4.018, 11.168], [6.808, 0.375, 16.607], [2.341, 7.915, 11.104], [4.263, 0.223, 10.459], [8.188, 0.898, 6.85], [1.486, 5.811, 5.201], [4.78, 1.335, 11.543], [1.548, 5.709, 12.322], [5.612, 6.841, 7.198], [10.018, 4.666, 8.461], [8.517, 3.581, 10.286], [10.048, 4.955, 13.682], [2.063, 1.444, 7.821], [8.858, 8.911, 10.269], [3.98, 1.221, 5.873], [5.26, 0.381, 6.443], [0.76, 6.857, 7.517], [5.217, 0.581, 8.044], [10.128, 4.132, 5.954], [8.543, 2.496, 7.177], [6.962, 6.324, 7.996], [1.515, 7.2, 6.11], [6.756, 0.891, 6.038], [4.861, 9.972, 9.152], [2.356, 6.281, 11.061], [9.726, 2.577, 10.778], [8.031, 0.771, 15.561], [9.312, 0.175, 5.876], [6.419, 1.316, 11.58], [7.887, 5.476, 12.068], [3.802, 5.511, 11.02], [3.102, 7.544, 6.324], [0.192, 9.409, 11.915], [9.009, 1.6, 11.861], [4.549, 4.312, 13.26], [6.266, 9.375, 9.736], [1.388, 4.825, 17.496], [1.656, 10.24, 9.9], [10.433, 1.7, 9.542], [6.883, 5.593, 9.45], [7.69, 0.9, 12.497], [1.259, 4.335, 5.915], [4.125, 8.691, 8.459], [1.562, 5.796, 9.751], [7.865, 5.227, 7.131], [2.407, 1.551, 6.191], [9.174, 7.602, 12.757], [0.828, 4.356, 12.867], [0.943, 5.465, 8.338], [9.067, 4.085, 7.21], [7.74, 9.138, 9.135], [7.493, 1.168, 14.088], [0.387, 9.993, 7.74], [9.173, 8.934, 11.845], [1.559, 4.694, 19.138], [1.448, 0.438, 5.495], [0.339, 3.433, 11.604], [4.457, 1.067, 13.114], [7.754, 7.709, 8.429], [1.847, 3.591, 13.846], [8.077, 10.421, 8.195], [7.406, 4.699, 10.705], [4.544, 4.194, 11.658], [0.643, 8.482, 5.558], [5.111, 9.277, 6.119], [0.287, 9.986, 6.117], [4.492, 8.036, 7.002], [2.027, 2.975, 5.457], [0.948, 0.635, 8.742], [1.867, 4.512, 7.418], [10.464, 4.422, 16.935], [8.359, 9.698, 23.26], [5.802, 2.884, 20.752], [4.478, 9.692, 24.746], [3.258, 2.728, 21.207], [9.825, 1.206, 20.713], [1.867, 6.386, 17.382], [7.823, 4.794, 15.155], [2.476, 6.757, 19.358], [2.44, 10.235, 12.438], [5.882, 6.994, 18.983], [0.524, 0.937, 24.357], [3.471, 4.138, 14.869], [7.244, 0.95, 22.977], [6.033, 0.244, 19.8], [6.262, 8.759, 17.771], [5.776, 0.944, 24.371], [7.374, 4.048, 20.226], [3.116, 6.183, 23.266], [7.433, 7.944, 19.857], [1.669, 9.685, 24.785], [6.984, 6.296, 17.364], [4.478, 6.186, 24.748], [0.561, 6.744, 20.299], [1.671, 6.182, 24.785], [3.992, 2.72, 11.183], [6.924, 6.198, 24.799], [1.674, 2.683, 24.784], [8.631, 9.798, 20.955], [4.528, 4.442, 22.783], [0.526, 7.935, 24.362], [4.524, 0.94, 22.785], [0.526, 4.435, 24.361], [2.805, 1.772, 17.283], [4.159, 2.766, 18.731], [4.481, 2.694, 24.74], [8.69, 2.104, 16.138], [0.02, 4.645, 20.647], [9.369, 7.831, 20.55], [4.194, 7.748, 19.439], [7.582, 9.895, 19.03], [2.54, 0.993, 15.364], [4.276, 4.348, 20.597], [9.771, 0.949, 22.773], [4.383, 5.262, 18.589], [9.776, 7.943, 22.778], [4.529, 7.934, 22.788], [9.729, 9.698, 24.731], [5.775, 4.445, 24.373], [8.362, 6.198, 23.266], [3.095, 5.894, 21.105], [7.246, 7.946, 22.98], [6.924, 2.696, 24.793], [6.921, 9.696, 24.79], [9.348, 8.598, 18.254], [4.533, 1.203, 20.614], [3.986, 7.949, 16.575], [1.998, 0.935, 22.969], [9.73, 6.193, 24.739], [6.591, 3.662, 18.214], [8.36, 2.699, 23.262], [3.114, 9.686, 23.268], [3.4, 9.846, 21.136], [9.673, 2.723, 17.666], [9.18, 4.116, 19.219], [9.773, 4.446, 22.777], [2.002, 7.933, 22.976], [7.246, 4.452, 22.982], [1.998, 4.434, 22.971], [0.532, 2.729, 20.711], [9.732, 2.694, 24.733], [5.777, 7.942, 24.375], [3.114, 2.686, 23.262], [9.77, 8.535, 16.486], [6.652, 5.833, 15.77], [2.156, 9.931, 19.944], [5.377, 9.76, 16.601], [2.649, 8.613, 14.47], [0.647, 10.098, 20.684], [9.062, 9.992, 15.699], [0.937, 8.548, 16.336], [2.498, 3.848, 16.803], [8.566, 6.114, 13.723], [1.883, 8.677, 18.886], [4.528, 2.712, 16.225], [2.8, 0.849, 19.233], [5.1, 5.038, 16.021], [2.781, 6.04, 15.019], [9.279, 7.222, 15.568], [8.854, 1.103, 18.909], [8.414, 2.647, 21.233], [6.836, 6.98, 14.514], [4.996, 9.71, 14.923], [4.195, 0.125, 17.317], [2.582, 7.527, 15.825], [3.321, 10.406, 14.098], [5.026, 3.809, 17.596], [0.874, 1.801, 17.652], [8.721, 5.934, 21.076], [6.058, 5.533, 20.463], [8.002, 9.82, 12.493]]}, "structure_after_r2SCAN": {"cell_angstrom": [10.5, 10.5, 30.0], "elements": "Si O O O O Si O Si O O O O O O O O Si O O O O Si Si O Si Si Si Si O O O O O O O O O Si O O O Si Si O O O Si O Si Si Si Si O O Si O O O O O O O Si Si O O Si Si O Si O O Hf O O O Hf O O Hf O Hf Hf Hf O O O Hf Hf Hf O O O O O O O O O O O Hf O Hf Hf O O O Hf Hf O Hf O Hf O O O O O Hf Hf O O O O O Hf O O O O Hf Hf O Hf O O O O O O O Hf Hf V V V V O O O O O Ta O O O O O O O O O O O V Ta V O O O O", "tags": "1111100110011010000000000111011101111111110010011001101101101011000000012121111111212112121212121221222211211111112122222122211122122111222212221111111111111111111111111111", "positions_angstrom": [[1.583, 9.328, 11.28], [5.855, 3.9, 10.914], [6.635, 0.167, 16.468], [2.347, 7.885, 11.11], [4.185, 0.154, 10.446], [8.188, 0.898, 6.85], [1.486, 5.811, 5.201], [4.691, 1.242, 11.556], [1.327, 5.731, 12.274], [5.612, 6.841, 7.198], [10.018, 4.666, 8.461], [8.366, 3.461, 10.125], [9.911, 4.841, 13.662], [2.063, 1.444, 7.821], [8.882, 8.937, 10.223], [3.98, 1.221, 5.873], [5.26, 0.381, 6.443], [0.76, 6.857, 7.517], [5.217, 0.581, 8.044], [10.128, 4.132, 5.954], [8.543, 2.496, 7.177], [6.962, 6.324, 7.996], [1.515, 7.2, 6.11], [6.756, 0.891, 6.038], [4.861, 9.972, 9.152], [2.274, 6.255, 11.093], [9.608, 2.531, 10.672], [7.848, 0.631, 15.432], [9.312, 0.175, 5.876], [6.328, 1.259, 11.508], [7.712, 5.202, 12.04], [3.678, 5.428, 11.134], [3.102, 7.544, 6.324], [0.142, 9.164, 11.976], [8.92, 1.536, 11.763], [4.591, 4.167, 13.245], [6.268, 9.381, 9.737], [1.158, 4.627, 17.318], [1.552, 10.201, 9.922], [10.391, 1.689, 9.475], [6.85, 5.607, 9.442], [7.607, 0.821, 12.4], [1.259, 4.335, 5.915], [4.125, 8.691, 8.459], [1.57, 5.79, 9.736], [7.865, 5.227, 7.131], [2.407, 1.551, 6.191], [8.927, 7.412, 12.596], [0.669, 4.327, 12.765], [0.943, 5.465, 8.338], [9.067, 4.085, 7.21], [7.736, 9.141, 9.12], [7.335, 1.09, 13.975], [0.387, 9.993, 7.74], [9.094, 8.808, 11.809], [1.3, 4.482, 18.961], [1.448, 0.438, 5.495], [0.162, 3.461, 11.479], [4.429, 0.886, 13.118], [7.754, 7.709, 8.429], [1.752, 3.509, 13.628], [8.077, 10.421, 8.195], [7.263, 4.562, 10.607], [4.444, 4.078, 11.643], [0.643, 8.482, 5.558], [5.111, 9.277, 6.119], [0.287, 9.986, 6.117], [4.492, 8.036, 7.002], [2.027, 2.975, 5.457], [0.948, 0.635, 8.742], [1.867, 4.512, 7.418], [10.23, 4.219, 16.779], [8.051, 9.458, 23.1], [5.516, 2.671, 20.615], [4.17, 9.451, 24.586], [2.97, 2.489, 21.045], [9.552, 0.978, 20.567], [1.622, 6.188, 17.2], [7.629, 4.607, 15.051], [2.233, 6.548, 19.179], [2.307, 10.246, 12.387], [5.621, 6.78, 18.851], [0.216, 0.696, 24.197], [3.33, 3.981, 14.731], [6.936, 0.709, 22.816], [5.773, 0.064, 19.611], [5.989, 8.555, 17.65], [5.467, 0.704, 24.21], [7.098, 3.84, 20.114], [2.808, 5.942, 23.106], [7.212, 7.72, 19.673], [1.361, 9.444, 24.624], [6.793, 6.107, 17.257], [4.17, 5.946, 24.587], [0.27, 6.546, 20.089], [1.362, 5.941, 24.624], [3.836, 2.603, 11.256], [6.615, 5.958, 24.638], [1.365, 2.443, 24.623], [8.344, 9.582, 20.801], [4.22, 4.201, 22.622], [0.218, 7.694, 24.201], [4.216, 0.699, 22.625], [0.217, 4.194, 24.2], [2.573, 1.593, 17.138], [3.892, 2.591, 18.607], [4.173, 2.453, 24.579], [8.47, 1.955, 16.05], [-0.238, 4.442, 20.485], [9.098, 7.6, 20.448], [3.942, 7.533, 19.334], [7.338, 9.703, 18.88], [2.347, 0.887, 15.214], [3.981, 4.121, 20.439], [9.463, 0.708, 22.613], [4.092, 5.077, 18.448], [9.467, 7.703, 22.617], [4.22, 7.694, 22.628], [9.42, 9.458, 24.571], [5.467, 4.204, 24.212], [8.053, 5.957, 23.105], [2.761, 5.648, 20.945], [6.938, 7.706, 22.82], [6.616, 2.455, 24.632], [6.613, 9.455, 24.629], [9.077, 8.476, 17.978], [4.266, 0.983, 20.469], [3.72, 7.772, 16.475], [1.689, 0.694, 22.809], [9.422, 5.952, 24.578], [6.322, 3.469, 18.112], [8.051, 2.458, 23.101], [2.806, 9.445, 23.107], [3.103, 9.613, 20.974], [9.466, 2.54, 17.568], [8.9, 3.931, 19.089], [9.465, 4.206, 22.616], [1.694, 7.693, 22.816], [6.938, 4.211, 22.821], [1.69, 4.194, 22.81], [0.234, 2.514, 20.486], [9.424, 2.454, 24.573], [5.469, 7.701, 24.214], [2.806, 2.446, 23.102], [9.564, 8.405, 16.285], [6.447, 5.635, 15.672], [1.885, 9.724, 19.768], [5.189, 9.578, 16.469], [2.474, 8.474, 14.322], [0.369, 9.871, 20.51], [8.891, 9.862, 15.483], [0.737, 8.379, 16.163], [2.288, 3.661, 16.632], [8.384, 5.948, 13.648], [1.644, 8.469, 18.711], [4.359, 2.547, 16.099], [2.552, 0.635, 19.062], [4.868, 4.909, 15.948], [2.612, 5.872, 14.852], [9.052, 7.069, 15.39], [8.617, 0.89, 18.76], [8.126, 2.402, 21.076], [6.621, 6.786, 14.423], [4.848, 9.433, 14.802], [4.001, -0.027, 17.147], [2.362, 7.357, 15.658], [3.19, 10.263, 14.033], [4.771, 3.624, 17.47], [0.654, 1.598, 17.485], [8.449, 5.712, 20.939], [5.771, 5.319, 20.324], [7.954, 9.747, 12.437]]}, "run_times": ["melt and quench of 2 cells with the learned potential PET-MAD, 64 runs (172 atoms): 4,335 to 5,712 s each on 4 vCPUs (AMD EPYC).", "r²SCAN relaxation, 128 runs (172 atoms): 114 to 1,247 s each on 16 vCPUs (AMD EPYC, Intel Xeon).", "HSE06 single point, 4 runs (172 atoms): 740 to 2,369 s each on 16 vCPUs (AMD EPYC, Intel Xeon)."]}